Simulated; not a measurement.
{"formula": "Ag6Te2Se", "space_group": "C2/c", "property": "electric field gradients and quadrupole couplings", "method": {"name": "r²SCAN+rVV10", "program": "dft", "known_error": "In our tests on 74 crystals, 83 quadrupole couplings of various elements lay typically 10% from the measured ones, and within 25% four times in five, though small ones can be far off."}, "notes": ["The gradients are for atoms at rest. Vzz is the tensor's principal value of largest size. A site's number counts its element's sites in the structure's order.", "Spin–orbit coupling is left out, which can move the gradients at and beside Te. In our tests it moved some heavy elements' by next to nothing, and Bi's in Bi₂Se₃ by over half.", "The remaining notes are on the crystal's structure and ground state.", "The ground state's band edges weren't searched for again with spin–orbit coupling, so its gap with that may be too wide. The ground state's two gaps alone don't show whether spin–orbit coupling has inverted the bands.", "r²SCAN+rVV10 puts Cu's and Ag's filled d levels too high, so such a compound's gap is typically 0.6 to 1.1 eV too narrow, and can close."], "caution": "Some of these results are doubtful; see the notes after them.", "structure": {"cell": {"a": 11.947, "b": 13.811, "c": 4.949, "beta": 98.22}, "sites": [["Ag", "8f", 0.0685, 0.175, 0.5359], ["Ag", "8f", 0.1978, 0.2968, 0.2454], ["Ag", "8f", 0.1156, 0.3771, 0.7314], ["Te", "8f", 0.1576, 0.0975, 1.0682], ["Se", "4e", 0, 0.4056, 0.25]], "relaxed_in": "r²SCAN+rVV10", "starting_structure": "a calculated one from the Alexandria database"}, "values": {"sites": {"Ag1": {"Vzz_1e21_V_per_m2": 7.22, "asymmetry": 0.35, "Vzz_axis": "at 64° to its shortest bond (to Ag)"}, "Ag2": {"Vzz_1e21_V_per_m2": 6.61, "asymmetry": 0.37, "Vzz_axis": "at 81° to its shortest bond (to Se)"}, "Ag3": {"Vzz_1e21_V_per_m2": -7.92, "asymmetry": 0.88, "Vzz_axis": "at 22° to its shortest bond (to Se)"}, "Te": {"Vzz_1e21_V_per_m2": 8.04, "asymmetry": 0.49}, "Se": {"Vzz_1e21_V_per_m2": 12.4, "asymmetry": 0.12}}}, "ground_state": {"method": "r²SCAN+rVV10", "program": "dft", "energy_above_hull_meV_per_atom": 67, "magnetic_order": "none"}, "notes_on_the_results": {"notes": ["By Löwdin's projections, Ag1's d orbitals hold 9.89 electrons, and dxy + dx²−y² − (dxz + dyz)/2 − dz² is −0.03, with z along the axis of Vzz; Ag2's d orbitals hold 9.88 electrons, and dxy + dx²−y² − (dxz + dyz)/2 − dz² is 0.00, with z along the axis of Vzz; Ag3's d orbitals hold 9.88 electrons, and dxy + dx²−y² − (dxz + dyz)/2 − dz² is +0.05, with z along the axis of Vzz. These counts move charge from anions to cations, so they compare only between sites with like neighbours, and to about 0.03 electron. A positive imbalance makes Vzz more positive, but uneven p orbitals, which aren't counted, often outweigh it.", "At Te and Se, a coarser mesh of k-points may change the gradient by up to a quarter, or by 0.04 × 10²¹ V/m² where it is small.", "Where the asymmetry is near 1, Vzz's sign and axis say little.", "The remaining notes are on the crystal's structure and ground state.", "The crystal's relaxation moved far from the starting structure.", "Another structure of this formula, one from Alexandria in space group C2/m, lies 24 meV per atom below the crystal."]}, "run_times": {"this_property": ["r²SCAN+rVV10 single point with electric field gradients, 2 runs (18 atoms): 48 s (240 k-points) and 96 s (490 k-points) on 16 vCPUs (Intel Xeon).", "r²SCAN+rVV10 single point (18 atoms, 240 k-points): 54 s on 16 vCPUs (Intel Xeon).", "Together these used 53 vCPU-minutes."]}}